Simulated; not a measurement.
{"formula": "Mg3HgSe4", "space_group": "P-43m", "property": "large polarons", "method": {"name": "r²SCAN+rVV10, by Fröhlich's model and Feynman's solution of it, from the band masses, the Born charges and the vibrations at Γ, with the response to a field in r²SCAN", "program": "dft", "known_error": "In our tests on six simple semiconductors and halides, the electrons' coupling lay within 20% of the value that follows from measurements in five (listed by Devreese, arXiv:cond-mat/0004497) and was half of it in CuCl (whose measured phonon we took from memory), and holes, edges of d or f bands and compounds of Pb, Bi or Po weren't tested."}, "notes": ["Spin–orbit coupling is left out. Where an edge is made of the levels of Hg or Se, other than s levels, it can change that carrier's mass severalfold, and the other values change with the mass.", "Masses are in electron masses, at the polar phonons' energy from each band edge, and α is the Fröhlich coupling. The model leaves out short-range forces, which can trap a carrier whatever its α.", "The remaining notes are on the crystal's structure and ground state.", "The gap in r²SCAN+rVV10 is typically 20 to 30% too narrow, by our tests.", "With spin–orbit coupling a gap in r²SCAN+rVV10 is usually too narrow, so it needn't be nearer the real one than the gap without."], "caution": "Some of these results are doubtful; see the notes after them.", "structure": {"cell": {"a": 5.979}, "sites": [["Mg", "3c", 0, 0.5, 0.5], ["Hg", "1a", 0, 0, 0], ["Se", "4e", 0.2575, 0.2575, 0.2575]], "relaxed_in": "r²SCAN+rVV10", "starting_structure": "a calculated one, made by putting other elements into a structure from the Materials Project or the Crystallography Open Database and relaxing it with the learned potential PET-OMat"}, "values": {"electron_frohlich_coupling": null, "electron_polaron_binding_meV": null, "electron_polaron_mass_m_e": null, "hole_frohlich_coupling": null, "hole_polaron_binding_meV": null, "hole_polaron_mass_m_e": null, "mean_longitudinal_polar_phonon_meV": null}, "ground_state": {"method": "r²SCAN+rVV10", "program": "dft", "energy_above_hull_meV_per_atom": 31, "magnetic_order": "none"}, "notes_on_the_results": {"notes": ["A polar vibration is so soft that the coupling depends on small errors in the forces. The lowest polar one lies at 39 cm⁻¹, and its kinetic energy is 45% Hg, 42% Se and 13% Mg. Adding (2.5 meV)² to the square of each vibration's energy changes the coupling by more than our limit of 8%.", "ε∞ is 5.33 and ε₀ is 9.21, and 1/ε∞ − 1/ε₀, as a mean over directions, is 0.0791. The longitudinal polar modes that screen most lie between 5 and 41 meV. One mean stands for them only roughly. Of all this, only ε∞ counts as a value.", "Electrons, at Γ: the conductivity mass is 0.17, and α uses ⟨√m⟩² = 0.17. Summed over the polar modes, α is 0.84, and with a mean phonon of 24 meV the length √(ħ/2mω) is 30.9 Å. The polaron is bound by 20.1 meV, and its mass is 0.19. None of these numbers for the electrons counts as a value, since they rest on that soft vibration.", "Holes, at Γ: the conductivity mass is 1.2, and α uses ⟨√m⟩² = 1.3, over 3 bands. Summed over the polar modes, α is 2.29, and with a mean phonon of 24 meV the length √(ħ/2mω) is 11.3 Å. The polaron is bound by 56.2 meV, and its mass is 2.1. With the band's anisotropy, the coupling is taken to add to the polaron's mass as α = 2.59 would in a round band. The bands' mixing, which is left out, would make the polaron heavier. By direction and band, the masses run from about 0.16 to 7.1 or more, so one mass stands for them only roughly. None of these numbers for the holes counts as a value, since they rest on that soft vibration."]}, "run_times": {"this_property": ["r²SCAN+rVV10 finite-difference Γ-point phonons with their ground state (8 atoms, 5×5×5 k-mesh): 34 s on 16 vCPUs (AMD EPYC).", "r²SCAN DFPT permittivity and Born charges with their ground state (8 atoms, 5×5×5 k-mesh, further k-points of its own for the field's response): 42 s on 4 vCPUs (Intel Xeon 6975P-C).", "r²SCAN+rVV10 single point with band energies (8 atoms, 54 k-points, bands at 49 k-points): 24 s on 4 vCPUs (AMD EPYC).", "Together these used 13 vCPU-minutes."]}}